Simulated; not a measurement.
{"formula": "Cs2OsCl5F", "space_group": "I4mm", "property": "magnetic ordering temperature, exchange couplings and magnons", "method": {"name": "r²SCAN+rVV10 fit to collinear orders' energies, with a classical Monte Carlo", "program": "The DFT code and UppASD 6.0.2", "known_error": "On insulators in our tests, it came within a quarter of the measured ordering temperature for 8 of 17, and was mostly too high."}, "notes": ["The couplings are from the energies of collinear orders, with the relaxed crystal held. 10 runs were made, in cells of up to 36 atoms. The k-meshes have 16 to 36 points.", "The magnons are from linear spin-wave theory without anisotropy.", "The Curie–Weiss temperature is much rougher than an ordering temperature, and can have the wrong sign where couplings compete.", "A coupling's neighbours are the number of such pairs that an atom of its first site has, on average.", "With the same couplings, quantum spins S would have mean-field and Curie–Weiss temperatures (S + 1)/S times as large as these classical ones.", "The values leave out spin–orbit coupling.", "The remaining notes are on the crystal's structure and ground state.", "Without a U, the gap in r²SCAN+rVV10 of a compound with moments on an open d shell can be several times too narrow.", "With spin–orbit coupling a gap in r²SCAN+rVV10 is usually too narrow, so it needn't be nearer the real one than the gap without.", "The magnetic orders were compared without spin–orbit coupling, which is strong on Os, and can change which is lowest.", "r²SCAN+rVV10 can choose the wrong magnetic order, or give one to a crystal that really has none."], "caution": "The crystal's structure or ground state is in some doubt; see the notes after the results.", "values": {"neel_temperature_K": 11, "mean_field_temperature_K": 14, "curie_weiss_temperature_K": -18, "model_keeps_the_order": true, "magnon_bandwidth_meV": 4.2, "fastest_magnon_speed_km_per_s": 3.2, "slowest_magnon_speed_km_per_s": 2.0, "mean_spins_with_what_they_induce_μB": {"Os": 2.0}, "chief_couplings": [{"pair": "Os–Os", "distance_Å": 7.09, "neighbours": 8, "spins": "opposed", "J_meV": -0.53}, {"pair": "Os–Os", "distance_Å": 7.17, "neighbours": 4, "spins": "parallel", "J_meV": -0.13}]}, "structure": {"cell": {"a": 7.171, "c": 9.9}, "sites": [["Cs", "4b", 0, 0.5, 0], ["Os", "2a", 0, 0, 0.2459], ["Cl", "2a", 0, 0, 0.0132], ["Cl", "8c", 0.2325, 0.2325, 0.2509], ["F", "2a", 0, 0, 0.4396]], "relaxed_in": "r²SCAN+rVV10", "starting_structure": "a calculated one from the Alexandria database"}, "ground_state": {"method": "r²SCAN+rVV10", "program": "dft", "energy_above_hull_meV_per_atom": 5, "magnetic_order": "antiferromagnetic"}, "notes_on_the_results": {"notes": ["They are fitted to E = −Σ J e·e over pairs of unit vectors, so a positive J favours parallel spins. There are 2 couplings, out to 7.2 Å, which take in those of longer bonds. The fit misses the energies by 0.01 meV per spin, where those energies span 4.2 meV per spin.", "All of one atom's couplings add up to: Os +3.67 meV. In such a sum each counts as positive where it favours this order. In the model, parallel spins lie 4.2 meV per spin above this order, with the structure held.", "In the model this order is stable against every small turn, so no spiral, canting or other order lies lower.", "The remaining notes are on the crystal's structure and ground state.", "By the formula's charges, its Os has four 5d electrons, and in an octahedron spin–orbit coupling usually leaves such an ion with no moment (J = 0). So the real crystal may well have no moments on Os, and no order of them. In our tests K₂OsBr₆ and Ba₂YIrO₆ kept their moments even with the coupling, though both are really non-magnetic (Warzanowski et al., doi:10.1103/PhysRevB.108.125120, 2023; and Hammerath et al., arXiv:1707.06027, 2017)."]}, "run_times": {"this_property": ["r²SCAN+rVV10 single point, 2 runs (18 atoms, 36 k-points, spin-polarised): 42 to 53 s each on 4 vCPUs (Intel Xeon).", "r²SCAN+rVV10 single point, 8 runs (spin-polarised): from 7 s (18 atoms, 32 k-points) to 20 s (36 atoms, 16 k-points) on 16 vCPUs, summing to 1.9 min.", "UppASD, classical Heisenberg Monte Carlo temperature scan with the model's ground state and spin waves (2 spins and 12 couplings per cell, supercells of some thousands of spins): 15 s on 16 vCPUs (AMD EPYC).", "Together these used 41 vCPU-minutes."]}}